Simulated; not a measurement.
{"formula": "RbU2O5F", "space_group": "P4/mmm", "property": "electric field gradients and quadrupole couplings", "method": {"name": "r²SCAN+U (U = 1 eV on uranium)", "program": "dft", "known_error": "In our tests on 74 crystals, none a known magnet or with a U, 83 quadrupole couplings lay typically 10% from the measured ones, but small ones can be far off, and in four salts with nearly degenerate d orbitals Fe's Mössbauer splittings were mostly 1.6 to 3 times too large."}, "notes": ["The gradients are for atoms at rest. Vzz is the tensor's principal value of largest size. A coupling is the size of eQVzz/h, for the isotope's tabulated quadrupole moment Q (Stone, IAEA, INDC(NDS)-0833, 2021). A site's number counts its element's sites in the structure's order.", "Spin–orbit coupling is left out, which can move the gradients at and beside U. In our tests it moved some heavy elements' by next to nothing, and Bi's in Bi₂Se₃ by over half.", "The gradients are those of the magnetic state, whose order, uneven filling of the orbitals or slight distortion can give a site a gradient or an asymmetry that the structure's symmetry forbids. Where it makes a site's atoms differ, the largest is given. An NQR line leaves out the hyperfine field of that order, which would split it.", "The remaining notes are on the crystal's structure and ground state.", "The ground state's moments on uranium are the spins alone, without the orbital moments that spin–orbit coupling brings. The real moments on uranium, and their order, may be quite different, or they may vanish.", "In our tests on UO₂, CeO₂ and CeF₃, the gap in r²SCAN+U was about 1 to 3 eV too narrow (against the measured gaps in Chen and Kaltsoyannis, J. Phys. Chem. C 126, 11426, 2022; Lukens et al., Chemical Science, 2023; and Itoh et al., Journal of Luminescence, 2009).", "With spin–orbit coupling a gap in r²SCAN+U is usually too narrow, so it needn't be nearer the real one than the gap without.", "r²SCAN+U can choose the wrong magnetic order, or give one to a crystal that really has none."], "caution": "The crystal's structure or ground state is in some doubt; see the notes after the results.", "structure": {"cell": {"a": 4.244, "c": 8.922}, "sites": [["Rb", "1a", 0, 0, 0], ["U", "2h", 0.5, 0.5, 0.2435], ["O", "1c", 0.5, 0.5, 0], ["O", "4i", 0, 0.5, 0.2373], ["F", "1d", 0.5, 0.5, 0.5]], "relaxed_in": "r²SCAN+U (U = 1 eV on uranium)", "starting_structure": "a calculated one from the Alexandria database"}, "values": {"sites": {"Rb": {"Vzz_1e21_V_per_m2": -0.32, "asymmetry": 0.0, "Vzz_axis": "along c", "isotope": "87Rb", "quadrupole_coupling_size_MHz": 1.02, "highest_NQR_line_MHz": 0.509}, "U": {"Vzz_1e21_V_per_m2": null}, "O1": {"Vzz_1e21_V_per_m2": 1.75, "asymmetry": 0.0, "isotope": "17O", "quadrupole_coupling_size_MHz": 1.08, "highest_NQR_line_MHz": 0.325}, "O2": {"Vzz_1e21_V_per_m2": 2.67, "asymmetry": 0.51, "isotope": "17O", "quadrupole_coupling_size_MHz": 1.65, "highest_NQR_line_MHz": 0.473}, "F": {"Vzz_1e21_V_per_m2": 5.87, "asymmetry": 0.0}}}, "ground_state": {"method": "r²SCAN+U", "program": "dft", "energy_above_hull_meV_per_atom": 38, "magnetic_order": "antiferromagnetic"}, "notes_on_the_results": {"notes": ["In 10²¹ V/m², Vzz comes out as +21.2 (asymmetry 0.00) at U. That isn't given as a value, since the f shell may be partly filled, and this calculation can't be relied on for which of its orbitals are filled.", "The remaining notes are on the crystal's structure and ground state.", "The electrons with a U may settle in several states, and this is the lowest that a search found in this cell."]}, "run_times": {"this_property": ["r²SCAN+U single point with electric field gradients (18 atoms, 108 k-points, spin-polarised): 1.9 min on 4 vCPUs (Intel Xeon)."]}}